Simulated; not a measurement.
{"formula": "Y2Co2Cu", "space_group": "Immm", "property": "Bader charges", "method": {"name": "r²SCAN, with Bader's analysis of the density", "program": "our DFT code", "known_error": "In our tests on over 100 crystals, our DFT code's and VASP's mean charges of an element differed by 0.01 e in the median, and by about 0.3 e at most, in perchlorates, where our DFT code's match a calculation with all the electrons."}, "notes": ["A Bader charge is not an oxidation state: in a salt it's usually smaller, and in an alloy it also counts how the atoms share the space.", "Our own script averages the atoms' charges, and gives any maximum of the density on a bond between two like atoms of a non-metal or metalloid to those atoms.", "Electrons between the atoms, as in an electride, count as an atom's unless the density has a maximum there.", "The remaining notes are on the crystal's structure and ground state.", "r²SCAN puts the magnetic metals Cr, Fe and Co too low in energy beside many of their compounds, so one that has been made can seem unstable, most of all where that element is among its competing phases.", "r²SCAN can give a metal moments that are too large, or that the real one lacks, and can choose the wrong order."], "values": {"mean_charges_e": {"Y": 1.48, "Co": -1.05, "Cu": -0.85}, "mean_basin_volumes_Å3": {"Y": 16.4, "Co": 19.4, "Cu": 18.7}}, "structure": {"cell": {"a": 4.381, "b": 4.801, "c": 8.573}, "sites": [["Y", "4i", 0, 0, 0.3078], ["Co", "4g", 0, 0.2546, 0], ["Cu", "2b", 0, 0.5, 0.5]], "relaxed_in": "r²SCAN", "starting_structure": "a calculated one from the Alexandria database"}, "ground_state": {"method": "r²SCAN", "program": "our DFT code", "energy_above_hull_meV_per_atom": 64, "magnetic_order": "antiferromagnetic"}, "run_times": {"this_property": ["Our DFT code, r²SCAN single point with Bader charges (10 atoms, 512 k-points, spin-polarised): 34 s on 16 vCPUs (AMD EPYC)."]}}